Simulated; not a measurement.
{"formula": "SnS", "space_group": "Pnma", "property": "shifts of the vibrations at Γ with pressure", "method": {"name": "harmonic modes at Γ, from force constants by displacements in r²SCAN+rVV10, in cells with 2% less and more volume, with the shape and atoms relaxed", "program": "The DFT code, with our own scripts for the modes and their slopes", "known_error": "In our tests on 14 insulators without moments, half of 62 measured slopes, all under 10 cm⁻¹ per GPa, were met within 0.4, and nine in ten within 1.1."}, "notes": ["A Grüneisen parameter is −d ln ν/d ln V, and a slope is that times the frequency over the bulk modulus, both at zero pressure and 0 K.", "Under 50 cm⁻¹ neither a Grüneisen parameter nor a slope counts as a value, since a small error in the forces can change them much.", "In our tests, two codes' Grüneisen parameters differed by up to 0.15 for lines above 170 cm⁻¹, and mostly by up to 0.4 for those from 90 to 150, and none under 90 was compared. For a line near 90 cm⁻¹ that pressure softens fast, they were −5.9 and −4.4.", "Polar modes are taken at their transverse frequencies.", "The values leave out spin–orbit coupling."], "caution": "The crystal's structure or ground state is in some doubt; see the notes after the results.", "structure": {"cell": {"a": 11.177, "b": 3.956, "c": 4.444}, "sites": [["Sn", "4c", 0.1186, 0.25, 0.1289], ["S", "4c", 0.3501, 0.25, 0.0154]], "relaxed_in": "r²SCAN+rVV10", "starting_structure": "a measured one from the Crystallography Open Database"}, "values": {"highest_mode_slope_cm-1_per_GPa": 0.5, "highest_mode_gruneisen_parameter": 0.05, "least_gruneisen_parameter_of_modes_from_50_cm-1": -0.84, "modes": [{"frequency_cm-1": 42, "symmetry": "Ag", "allowed_in": "Raman", "gruneisen_parameter": null, "slope_cm-1_per_GPa": null, "kinetic_energy_and_motion": "Sn 86%"}, {"frequency_cm-1": 92, "symmetry": "B2g", "allowed_in": "Raman", "gruneisen_parameter": -0.1, "slope_cm-1_per_GPa": -0.3, "kinetic_energy_and_motion": "Sn 89%"}, {"frequency_cm-1": 95, "symmetry": "Ag", "allowed_in": "Raman", "gruneisen_parameter": 1.0, "slope_cm-1_per_GPa": 3.1, "kinetic_energy_and_motion": "Sn 83%, S 17%"}, {"frequency_cm-1": 183, "symmetry": "B3g", "allowed_in": "Raman", "gruneisen_parameter": 0.09, "slope_cm-1_per_GPa": 0.6, "kinetic_energy_and_motion": "S 83%, Sn 17%; stretches Sn–S"}, {"frequency_cm-1": 192, "symmetry": "B3u", "allowed_in": "infrared", "gruneisen_parameter": -0.84, "slope_cm-1_per_GPa": -5.2, "kinetic_energy_and_motion": "S 79%, Sn 21%; stretches Sn–S"}, {"frequency_cm-1": 205, "symmetry": "Ag", "allowed_in": "Raman", "gruneisen_parameter": 0.55, "slope_cm-1_per_GPa": 3.6, "kinetic_energy_and_motion": "S 75%, Sn 25%"}, {"frequency_cm-1": 217, "symmetry": "B1g", "allowed_in": "Raman", "gruneisen_parameter": 0.5, "slope_cm-1_per_GPa": 3.5, "kinetic_energy_and_motion": "S 95%; stretches Sn–S"}, {"frequency_cm-1": 233, "symmetry": "Ag", "allowed_in": "Raman", "gruneisen_parameter": 0.3, "slope_cm-1_per_GPa": 2.3, "kinetic_energy_and_motion": "S 94%; stretches Sn–S"}, {"frequency_cm-1": 238, "symmetry": "B2g", "allowed_in": "Raman", "gruneisen_parameter": 0.22, "slope_cm-1_per_GPa": 1.7, "kinetic_energy_and_motion": "S 89%"}, {"frequency_cm-1": 292, "symmetry": "B2g", "allowed_in": "Raman", "gruneisen_parameter": 0.05, "slope_cm-1_per_GPa": 0.5, "kinetic_energy_and_motion": "S 82%, Sn 18%; stretches Sn–S"}], "other_modes_as_cm-1_and_gruneisen_parameter": [[59, 4.7], [61, -0.4], [71, 0.6], [75, -0.7], [98, 1.1], [169, -0.6], [197, -0.05], [205, 0.15], [230, 0.29], [234, -0.14]], "bulk_modulus_GPa": 31, "percent_change_of_axes_for_1_percent_of_volume": {"a": 0.36, "b": 0.04, "c": 0.59}}, "measured": ["Measured: bulk modulus 36.6 GPa (synchrotron powder XRD under pressure)."], "ground_state": {"method": "r²SCAN+rVV10", "program": "dft", "energy_above_hull_meV_per_atom": 0, "magnetic_order": "none"}, "notes_on_the_results": {"notes": ["A separate calculation of its harmonic spectrum, by frozen waves, found no imaginary mode at its own wavevectors.", "The remaining notes are on the crystal's structure and ground state.", "At its size, the gap in r²SCAN+rVV10 is typically 20 to 40% too narrow, by our tests, and can be under half the real one."]}, "run_times": {"this_property": ["r²SCAN+rVV10 relaxation in a fixed cell, 6 runs (8 atoms, 210 k-points): from 5 s (1 step) to 33 s (5 steps) on 16 vCPUs, summing to 1.8 min.", "r²SCAN+rVV10 finite-difference Γ-point phonons with their ground state, 4 runs (8 atoms): from 97 s (120 k-points) to 2.7 min (432 k-points) on 16 vCPUs (AMD EPYC), summing to 8.3 min.", "Together these used 2.7 vCPU-hours."]}}